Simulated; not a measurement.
{"material": "amorphous TiO₂ on 4H-SiC", "family": "amorphous insulators on GaN and silicon carbide", "design": {"channel": "4H-SiC", "host": "Ti", "guest": null, "share": 0.3, "nitrogen": 0}, "what": "one periodic stack of amorphous TiO₂ and 4H-SiC(0001), with two interfaces", "formula": "Ti32C120H24O76Si120", "method": "Quenched from the melt with the learned potential PET-MAD, and partly relaxed in r²SCAN with the channel's inner planes held. The barriers use this stack's line-up, HSE06 edges for the channel, and dielectric-dependent PBE0 edges for the vibrating glass. The channel is two mirrored halves, whose backs are capped with hydrogen and face each other across a gap.", "check_against_measurements": {"summary": "Barriers for holes were compared with 18 photoemission values from three groups, mostly of simple oxides on GaN. A change of insulator within one group's values was 0.63 eV off, against 1.03 eV for predicting no change, but among the metal oxides alone it was hardly better than predicting no change. Barriers for electrons failed the same check (1.6 eV off, no better than no change), and oxynitrides, the interface's own dipole and the other properties are unchecked.", "properties": {"barrier for holes": {"bar": "missed, with an error in a change of 0.63 eV, where 0.5 was allowed and predicting no change gives 1.03", "least_change_taken_as_resolved": "0.65 eV"}}, "failed": {"barrier for electrons": "an error in a change of 1.63 eV, against a bar of 0.50 and 1.60 for predicting no change"}}, "caveats": ["The hybrid's gaps of these glasses can miss those of real films by about 2 eV either way. Silica's is 9.9 eV against a measured 8.9 (Afanas'ev and Stesmans, 2000), and MgO's barriers on GaN are 2.3 eV for holes and 0.1 for electrons, against a measured 1.2 and 2.8 (Supardan and colleagues, 2019)."], "caution": "Some of these results are doubtful; see the notes after them.", "quench_ps": 13.8, "barriers_ev": {"electrons": -0.174, "holes": 1.697}, "r2scan_gap_at_one_k_point_ev": 1.52, "largest_force_left_ev_angstrom": 0.337, "structure_from_learned_potential": {"lattice_angstrom": [[9.228, 5.328, 0.0], [-9.228, 5.328, 0.0], [0.0, 0.0, 42.958]], "sites_fractional": [["Si", 0.9945, 0.4988, 0.6381], ["Si", 0.164, 0.8303, 0.6374], ["Si", 0.9971, 0.0017, 0.6386], ["Si", 0.1651, 0.3312, 0.6381], ["Si", 0.3258, 0.6623, 0.6388], ["Si", 0.3272, 0.1627, 0.6379], ["Si", 0.495, 0.5009, 0.6385], ["Si", 0.6637, 0.8309, 0.6388], ["Si", 0.496, 0.0004, 0.6386], ["Si", 0.6634, 0.3302, 0.6374], ["Si", 0.8263, 0.6619, 0.6383], ["Si", 0.824, 0.1619, 0.6394], ["C", 0.1622, 0.6636, 0.6229], ["C", 0.3297, 0.998, 0.6229], ["C", 0.1638, 0.1657, 0.6227], ["C", 0.3293, 0.499, 0.6231], ["C", 0.4953, 0.8311, 0.625], ["C", 0.4957, 0.3325, 0.6246], ["C", 0.6625, 0.6646, 0.6231], ["C", 0.8292, 0.9986, 0.6239], ["C", 0.6619, 0.1641, 0.6227], ["C", 0.8293, 0.498, 0.6229], ["C", 0.9957, 0.8315, 0.6247], ["C", 0.9953, 0.3302, 0.6251], ["Si", 0.166, 0.666, 0.5793], ["Si", 0.3329, 0.9998, 0.5793], ["Si", 0.1662, 0.1666, 0.5793], ["Si", 0.3328, 0.5, 0.5794], ["Si", 0.4991, 0.8329, 0.5801], ["Si", 0.4992, 0.3333, 0.5799], ["Si", 0.6659, 0.6663, 0.5795], ["Si", 0.8325, 0.9999, 0.5798], ["Si", 0.6659, 0.166, 0.5793], ["Si", 0.8327, 0.4998, 0.5793], ["Si", 0.9991, 0.8331, 0.5799], ["Si", 0.9989, 0.3325, 0.5801], ["C", 0.1667, 0.5, 0.5648], ["C", 0.3333, 0.8333, 0.5648], ["C", 0.1667, 1.0, 0.5648], ["C", 0.3333, 0.3333, 0.5648], ["C", 0.5, 0.6667, 0.5648], ["C", 0.5, 0.1667, 0.5648], ["C", 0.6667, 0.5, 0.5648], ["C", 0.8333, 0.8333, 0.5648], ["C", 0.6667, 1.0, 0.5648], ["C", 0.8333, 0.3333, 0.5648], ["C", 0.0, 0.6667, 0.5648], ["C", 0.0, 0.1667, 0.5648], ["Si", 0.1667, 0.5, 0.5207], ["Si", 0.3333, 0.8333, 0.5207], ["Si", 0.1667, 1.0, 0.5207], ["Si", 0.3333, 0.3333, 0.5207], ["Si", 0.5, 0.6667, 0.5207], ["Si", 0.5, 0.1667, 0.5207], ["Si", 0.6667, 0.5, 0.5207], ["Si", 0.8333, 0.8333, 0.5207], ["Si", 0.6667, 1.0, 0.5207], ["Si", 0.8333, 0.3333, 0.5207], ["Si", 0.0, 0.6667, 0.5207], ["Si", 0.0, 0.1667, 0.5207], ["C", 0.1667, 0.6667, 0.506], ["C", 0.3333, 0.0, 0.506], ["C", 0.1667, 0.1667, 0.506], ["C", 0.3333, 0.5, 0.506], ["C", 0.5, 0.8333, 0.506], ["C", 0.5, 0.3333, 0.506], ["C", 0.6667, 0.6667, 0.506], ["C", 0.8333, 0.0, 0.506], ["C", 0.6667, 0.1667, 0.506], ["C", 0.8333, 0.5, 0.506], ["C", 0.0, 0.8333, 0.506], ["C", 0.0, 0.3333, 0.506], ["Si", 0.1667, 0.6667, 0.4621], ["Si", 0.3333, 0.0, 0.4621], ["Si", 0.1667, 0.1667, 0.4621], ["Si", 0.3333, 0.5, 0.4621], ["Si", 0.5, 0.8333, 0.4621], ["Si", 0.5, 0.3333, 0.4621], ["Si", 0.6667, 0.6667, 0.4621], ["Si", 0.8333, 0.0, 0.4621], ["Si", 0.6667, 0.1667, 0.4621], ["Si", 0.8333, 0.5, 0.4621], ["Si", 0.0, 0.8333, 0.4621], ["Si", 0.0, 0.3333, 0.4621], ["C", 1.0, 0.5, 0.4476], ["C", 0.1667, 0.8333, 0.4476], ["C", 0.0, 0.0, 0.4476], ["C", 0.1667, 0.3333, 0.4476], ["C", 0.3333, 0.6667, 0.4476], ["C", 0.3333, 0.1667, 0.4476], ["C", 0.5, 0.5, 0.4476], ["C", 0.6667, 0.8333, 0.4476], ["C", 0.5, 1.0, 0.4476], ["C", 0.6667, 0.3333, 0.4476], ["C", 0.8333, 0.6667, 0.4476], ["C", 0.8333, 0.1667, 0.4476], ["Si", 1.0, 0.5, 0.4035], ["Si", 0.1667, 0.8333, 0.4035], ["Si", 0.0, 0.0, 0.4035], ["Si", 0.1667, 0.3333, 0.4035], ["Si", 0.3333, 0.6667, 0.4035], ["Si", 0.3333, 0.1667, 0.4035], ["Si", 0.5, 0.5, 0.4035], ["Si", 0.6667, 0.8333, 0.4035], ["Si", 0.5, 1.0, 0.4035], ["Si", 0.6667, 0.3333, 0.4035], ["Si", 0.8333, 0.6667, 0.4035], ["Si", 0.8333, 0.1667, 0.4035], ["C", 0.1667, 0.6667, 0.3888], ["C", 0.3333, 0.0, 0.3888], ["C", 0.1667, 0.1667, 0.3888], ["C", 0.3333, 0.5, 0.3888], ["C", 0.5, 0.8333, 0.3888], ["C", 0.5, 0.3333, 0.3888], ["C", 0.6667, 0.6667, 0.3888], ["C", 0.8333, 0.0, 0.3888], ["C", 0.6667, 0.1667, 0.3888], ["C", 0.8333, 0.5, 0.3888], ["C", 0.0, 0.8333, 0.3888], ["C", 0.0, 0.3333, 0.3888], ["H", 0.1667, 0.6667, 0.3639], ["H", 0.3333, 0.0, 0.3639], ["H", 0.1667, 0.1667, 0.3639], ["H", 0.3333, 0.5, 0.3639], ["H", 0.5, 0.8333, 0.3639], ["H", 0.5, 0.3333, 0.3639], ["H", 0.6667, 0.6667, 0.3639], ["H", 0.8333, 0.0, 0.3639], ["H", 0.6667, 0.1667, 0.3639], ["H", 0.8333, 0.5, 0.3639], ["H", 0.0, 0.8333, 0.3639], ["H", 0.0, 0.3333, 0.3639], ["Si", 0.0037, 0.5088, 0.0006], ["Si", 0.1689, 0.8414, 0.0008], ["Si", 0.0019, 0.0079, 0.9993], ["Si", 0.1636, 0.3393, 0.0], ["Si", 0.3363, 0.6721, 1.0], ["Si", 0.3339, 0.1708, 0.0005], ["Si", 0.5057, 0.5071, 0.9991], ["Si", 0.6653, 0.8356, 0.0004], ["Si", 0.5026, 0.0049, 0.0009], ["Si", 0.669, 0.3432, 0.9988], ["Si", 0.837, 0.6727, 0.0003], ["Si", 0.8317, 0.1709, 0.9997], ["C", 0.1707, 0.6738, 0.0148], ["C", 0.3357, 0.0053, 0.015], ["C", 0.1673, 0.1732, 0.0145], ["C", 0.3355, 0.5037, 0.0136], ["C", 0.5006, 0.8368, 0.0153], ["C", 0.501, 0.3384, 0.0138], ["C", 0.6698, 0.6715, 0.0148], ["C", 0.8333, 0.004, 0.0138], ["C", 0.6682, 0.1746, 0.0141], ["C", 0.8359, 0.5056, 0.0147], ["C", 0.0013, 0.8405, 0.0147], ["C", 0.9976, 0.3379, 0.0148], ["Si", 0.1676, 0.668, 0.0587], ["Si", 0.3337, 0.0007, 0.0588], ["Si", 0.1667, 0.1678, 0.0585], ["Si", 0.3339, 0.5004, 0.0582], ["Si", 0.4998, 0.8335, 0.0588], ["Si", 0.5002, 0.3343, 0.0582], ["Si", 0.6672, 0.6674, 0.0586], ["Si", 0.8334, 0.0005, 0.0583], ["Si", 0.6672, 0.1686, 0.0583], ["Si", 0.8336, 0.5006, 0.0586], ["Si", 0.9999, 0.8346, 0.0586], ["Si", 0.9992, 0.3339, 0.0587], ["C", 0.1667, 0.5, 0.0731], ["C", 0.3333, 0.8333, 0.0731], ["C", 0.1667, 1.0, 0.0731], ["C", 0.3333, 0.3333, 0.0731], ["C", 0.5, 0.6667, 0.0731], ["C", 0.5, 0.1667, 0.0731], ["C", 0.6667, 0.5, 0.0731], ["C", 0.8333, 0.8333, 0.0731], ["C", 0.6667, 1.0, 0.0731], ["C", 0.8333, 0.3333, 0.0731], ["C", 0.0, 0.6667, 0.0731], ["C", 0.0, 0.1667, 0.0731], ["Si", 0.1667, 0.5, 0.1172], ["Si", 0.3333, 0.8333, 0.1172], ["Si", 0.1667, 1.0, 0.1172], ["Si", 0.3333, 0.3333, 0.1172], ["Si", 0.5, 0.6667, 0.1172], ["Si", 0.5, 0.1667, 0.1172], ["Si", 0.6667, 0.5, 0.1172], ["Si", 0.8333, 0.8333, 0.1172], ["Si", 0.6667, 1.0, 0.1172], ["Si", 0.8333, 0.3333, 0.1172], ["Si", 0.0, 0.6667, 0.1172], ["Si", 0.0, 0.1667, 0.1172], ["C", 0.1667, 0.6667, 0.1319], ["C", 0.3333, 0.0, 0.1319], ["C", 0.1667, 0.1667, 0.1319], ["C", 0.3333, 0.5, 0.1319], ["C", 0.5, 0.8333, 0.1319], ["C", 0.5, 0.3333, 0.1319], ["C", 0.6667, 0.6667, 0.1319], ["C", 0.8333, 0.0, 0.1319], ["C", 0.6667, 0.1667, 0.1319], ["C", 0.8333, 0.5, 0.1319], ["C", 0.0, 0.8333, 0.1319], ["C", 0.0, 0.3333, 0.1319], ["Si", 0.1667, 0.6667, 0.1758], ["Si", 0.3333, 0.0, 0.1758], ["Si", 0.1667, 0.1667, 0.1758], ["Si", 0.3333, 0.5, 0.1758], ["Si", 0.5, 0.8333, 0.1758], ["Si", 0.5, 0.3333, 0.1758], ["Si", 0.6667, 0.6667, 0.1758], ["Si", 0.8333, 0.0, 0.1758], ["Si", 0.6667, 0.1667, 0.1758], ["Si", 0.8333, 0.5, 0.1758], ["Si", 0.0, 0.8333, 0.1758], ["Si", 0.0, 0.3333, 0.1758], ["C", 1.0, 0.5, 0.1904], ["C", 0.1667, 0.8333, 0.1904], ["C", 0.0, 0.0, 0.1904], ["C", 0.1667, 0.3333, 0.1904], ["C", 0.3333, 0.6667, 0.1904], ["C", 0.3333, 0.1667, 0.1904], ["C", 0.5, 0.5, 0.1904], ["C", 0.6667, 0.8333, 0.1904], ["C", 0.5, 1.0, 0.1904], ["C", 0.6667, 0.3333, 0.1904], ["C", 0.8333, 0.6667, 0.1904], ["C", 0.8333, 0.1667, 0.1904], ["Si", 1.0, 0.5, 0.2344], ["Si", 0.1667, 0.8333, 0.2344], ["Si", 0.0, 0.0, 0.2344], ["Si", 0.1667, 0.3333, 0.2344], ["Si", 0.3333, 0.6667, 0.2344], ["Si", 0.3333, 0.1667, 0.2344], ["Si", 0.5, 0.5, 0.2344], ["Si", 0.6667, 0.8333, 0.2344], ["Si", 0.5, 1.0, 0.2344], ["Si", 0.6667, 0.3333, 0.2344], ["Si", 0.8333, 0.6667, 0.2344], ["Si", 0.8333, 0.1667, 0.2344], ["C", 0.1667, 0.6667, 0.2491], ["C", 0.3333, 0.0, 0.2491], ["C", 0.1667, 0.1667, 0.2491], ["C", 0.3333, 0.5, 0.2491], ["C", 0.5, 0.8333, 0.2491], ["C", 0.5, 0.3333, 0.2491], ["C", 0.6667, 0.6667, 0.2491], ["C", 0.8333, 0.0, 0.2491], ["C", 0.6667, 0.1667, 0.2491], ["C", 0.8333, 0.5, 0.2491], ["C", 0.0, 0.8333, 0.2491], ["C", 0.0, 0.3333, 0.2491], ["H", 0.1667, 0.6667, 0.274], ["H", 0.3333, 0.0, 0.274], ["H", 0.1667, 0.1667, 0.274], ["H", 0.3333, 0.5, 0.274], ["H", 0.5, 0.8333, 0.274], ["H", 0.5, 0.3333, 0.274], ["H", 0.6667, 0.6667, 0.274], ["H", 0.8333, 0.0, 0.274], ["H", 0.6667, 0.1667, 0.274], ["H", 0.8333, 0.5, 0.274], ["H", 0.0, 0.8333, 0.274], ["H", 0.0, 0.3333, 0.274], ["O", 0.4872, 0.6183, 0.7332], ["Ti", 0.1236, 0.9473, 0.8688], ["Ti", 0.9973, 0.5834, 0.8713], ["O", 0.6711, 0.3705, 0.9609], ["O", 0.6784, 0.8618, 0.8568], ["O", 0.6679, 0.82, 0.6765], ["O", 0.1827, 0.8794, 0.7843], ["O", 0.7696, 0.6994, 0.8403], ["Ti", 0.781, 0.8481, 0.8118], ["Ti", 0.3291, 0.3446, 0.896], ["O", 0.2811, 0.3359, 0.7295], ["O", 0.198, 0.0648, 0.8361], ["O", 0.6727, 0.3264, 0.6753], ["O", 0.4152, 0.8157, 0.7643], ["Ti", 0.7978, 0.0864, 0.8569], ["Ti", 0.0103, 0.6944, 0.9356], ["O", 0.5355, 0.8602, 0.9118], ["Ti", 0.6617, 0.1312, 0.707], ["O", 0.1152, 0.5283, 0.847], ["O", 0.7606, 0.3061, 0.7282], ["O", 0.0141, 0.1807, 0.732], ["Ti", 0.5461, 0.2602, 0.8019], ["O", 0.0527, 0.7609, 0.8571], ["O", 0.6217, 0.0665, 0.8581], ["Ti", 0.1624, 0.0509, 0.7951], ["O", 0.16, 0.2163, 0.7867], ["O", 0.647, 0.8269, 0.9624], ["O", 0.2837, 0.5035, 0.792], ["O", 0.7009, 0.0489, 0.7405], ["O", 0.8559, 0.5753, 0.9076], ["Ti", 0.7785, 0.7804, 0.8754], ["O", 0.13, 0.6451, 0.9111], ["Ti", 0.1486, 0.6463, 0.7054], ["O", 0.8538, 0.4719, 0.8467], ["O", 0.9544, 0.2906, 0.7808], ["O", 0.773, 0.769, 0.7347], ["O", 0.9559, 0.9274, 0.7967], ["Ti", 0.2904, 0.5473, 0.8378], ["O", 0.0074, 0.0227, 0.676], ["O", 0.5737, 0.4318, 0.7874], ["O", 0.8248, 0.1616, 0.9609], ["O", 0.9498, 0.9548, 0.8692], ["Ti", 0.332, 0.4932, 0.706], ["Ti", 0.4744, 0.8412, 0.8566], ["O", 0.3386, 0.6636, 0.9614], ["Ti", 0.1288, 0.157, 0.7055], ["O", 0.182, 0.3312, 0.6762], ["Ti", 0.472, 0.1158, 0.8745], ["Ti", 0.4356, 0.6695, 0.7737], ["O", 0.2233, 0.809, 0.731], ["O", 0.5172, 0.0079, 0.9635], ["O", 0.4247, 0.7408, 0.8199], ["O", 0.7966, 0.15, 0.677], ["Ti", 0.7509, 0.1384, 0.7781], ["O", 0.4878, 0.5155, 0.6768], ["Ti", 0.2949, 0.9931, 0.7031], ["Ti", 0.7992, 0.4637, 0.7053], ["O", 0.1351, 0.3466, 0.9626], ["Ti", 0.1721, 0.518, 0.9337], ["O", 0.6292, 0.7192, 0.7868], ["Ti", 0.6401, 0.0436, 0.9304], ["Ti", 0.6892, 0.5945, 0.764], ["O", 0.3552, 0.9247, 0.864], ["Ti", 0.9807, 0.198, 0.93], ["O", 0.1772, 0.8245, 0.6755], ["O", 0.1919, 0.5224, 0.7292], ["O", 0.3202, 0.1568, 0.9625], ["O", 0.1808, 0.0348, 0.7269], ["O", 0.9742, 0.5968, 0.7278], ["O", 0.0558, 0.5715, 0.7906], ["O", 0.8058, 0.6433, 0.6764], ["O", 0.301, 0.641, 0.6771], ["O", 0.0276, 0.3656, 0.9117], ["O", 0.3108, 0.1444, 0.676], ["Ti", 0.1269, 0.3245, 0.7606], ["O", 0.365, 0.1392, 0.7835], ["O", 0.0249, 0.536, 0.9626], ["O", 0.4574, 0.0718, 0.7295], ["O", 0.8217, 0.0877, 0.9039], ["O", 0.6698, 0.5037, 0.725], ["O", 0.7691, 0.0222, 0.8092], ["O", 0.3346, 0.4986, 0.9186], ["O", 0.586, 0.152, 0.9103], ["Ti", 0.9338, 0.4074, 0.8154], ["O", 0.5111, 0.2452, 0.8437], ["O", 0.5331, 0.5294, 0.9611], ["O", 0.0585, 0.8685, 0.9134], ["O", 0.9209, 0.259, 0.8437], ["O", 0.4929, 0.0127, 0.6767], ["O", 0.55, 0.0728, 0.7898], ["O", 0.5163, 0.3863, 0.906], ["O", 0.3753, 0.6649, 0.8733], ["O", 0.1585, 0.851, 0.9629], ["O", 0.308, 0.3974, 0.8582], ["Ti", 0.518, 0.6998, 0.9323], ["O", 0.8461, 0.6674, 0.962], ["Ti", 0.6735, 0.6832, 0.7025], ["Ti", 0.1765, 0.0448, 0.9349], ["Ti", 0.3795, 0.971, 0.7665], ["O", 0.1451, 0.1925, 0.9148], ["O", 0.2954, 0.102, 0.8953], ["O", 0.8633, 0.6527, 0.7797], ["O", 0.7482, 0.3096, 0.7975], ["Ti", 0.6649, 0.4983, 0.9318], ["Ti", 0.0446, 0.6983, 0.7669], ["O", 0.9886, 0.5114, 0.6762], ["O", 0.6584, 0.6763, 0.9108], ["O", 0.0151, 0.0288, 0.9609]]}, "structure_after_r2scan": {"lattice_angstrom": [[9.228, 5.328, 0.0], [-9.228, 5.328, 0.0], [0.0, 0.0, 42.958]], "sites_fractional": [["Si", 0.0001, 0.4998, 0.6375], ["Si", 0.1695, 0.8308, 0.637], ["Si", 0.0022, 0.0013, 0.6382], ["Si", 0.1708, 0.331, 0.6379], ["Si", 0.3315, 0.6622, 0.6377], ["Si", 0.3325, 0.1628, 0.6373], ["Si", 0.5003, 0.5011, 0.638], ["Si", 0.6691, 0.8301, 0.6391], ["Si", 0.5019, 0.0014, 0.6382], ["Si", 0.669, 0.3311, 0.637], ["Si", 0.8314, 0.6623, 0.6378], ["Si", 0.8293, 0.1618, 0.6389], ["C", 0.167, 0.6642, 0.6226], ["C", 0.3346, 0.9983, 0.6227], ["C", 0.168, 0.1654, 0.6225], ["C", 0.3338, 0.4985, 0.6228], ["C", 0.5008, 0.8318, 0.6251], ["C", 0.5004, 0.3325, 0.6245], ["C", 0.6671, 0.6649, 0.6229], ["C", 0.8336, 0.9982, 0.624], ["C", 0.667, 0.1648, 0.6226], ["C", 0.8342, 0.4986, 0.6226], ["C", 0.0005, 0.8316, 0.6246], ["C", 0.0003, 0.3306, 0.6253], ["Si", 0.1667, 0.6661, 0.5791], ["Si", 0.3336, 0.9997, 0.5792], ["Si", 0.1668, 0.1665, 0.5792], ["Si", 0.3334, 0.4997, 0.5792], ["Si", 0.5002, 0.8331, 0.5801], ["Si", 0.4999, 0.3333, 0.5797], ["Si", 0.6666, 0.6663, 0.5794], ["Si", 0.8332, 0.9996, 0.5799], ["Si", 0.6667, 0.1661, 0.5792], ["Si", 0.8335, 0.4998, 0.5791], ["Si", 0.9998, 0.833, 0.5799], ["Si", 0.9998, 0.3325, 0.5801], ["C", 0.1667, 0.5, 0.5648], ["C", 0.3333, 0.8333, 0.5648], ["C", 0.1667, 1.0, 0.5648], ["C", 0.3333, 0.3333, 0.5648], ["C", 0.5, 0.6667, 0.5648], ["C", 0.5, 0.1667, 0.5648], ["C", 0.6667, 0.5, 0.5648], ["C", 0.8333, 0.8333, 0.5648], ["C", 0.6667, 1.0, 0.5648], ["C", 0.8333, 0.3333, 0.5648], ["C", 0.0, 0.6667, 0.5648], ["C", 0.0, 0.1667, 0.5648], ["Si", 0.1667, 0.5, 0.5207], ["Si", 0.3333, 0.8333, 0.5207], ["Si", 0.1667, 1.0, 0.5207], ["Si", 0.3333, 0.3333, 0.5207], ["Si", 0.5, 0.6667, 0.5207], ["Si", 0.5, 0.1667, 0.5207], ["Si", 0.6667, 0.5, 0.5207], ["Si", 0.8333, 0.8333, 0.5207], ["Si", 0.6667, 1.0, 0.5207], ["Si", 0.8333, 0.3333, 0.5207], ["Si", 0.0, 0.6667, 0.5207], ["Si", 0.0, 0.1667, 0.5207], ["C", 0.1667, 0.6667, 0.506], ["C", 0.3333, 0.0, 0.506], ["C", 0.1667, 0.1667, 0.506], ["C", 0.3333, 0.5, 0.506], ["C", 0.5, 0.8333, 0.506], ["C", 0.5, 0.3333, 0.506], ["C", 0.6667, 0.6667, 0.506], ["C", 0.8333, 0.0, 0.506], ["C", 0.6667, 0.1667, 0.506], ["C", 0.8333, 0.5, 0.506], ["C", 0.0, 0.8333, 0.506], ["C", 0.0, 0.3333, 0.506], ["Si", 0.1667, 0.6667, 0.4621], ["Si", 0.3333, 0.0, 0.4621], ["Si", 0.1667, 0.1667, 0.4621], ["Si", 0.3333, 0.5, 0.4621], ["Si", 0.5, 0.8333, 0.4621], ["Si", 0.5, 0.3333, 0.4621], ["Si", 0.6667, 0.6667, 0.4621], ["Si", 0.8333, 0.0, 0.4621], ["Si", 0.6667, 0.1667, 0.4621], ["Si", 0.8333, 0.5, 0.4621], ["Si", 0.0, 0.8333, 0.4621], ["Si", 0.0, 0.3333, 0.4621], ["C", 1.0, 0.5, 0.4476], ["C", 0.1667, 0.8333, 0.4476], ["C", 0.0, 0.0, 0.4476], ["C", 0.1667, 0.3333, 0.4476], ["C", 0.3333, 0.6667, 0.4476], ["C", 0.3333, 0.1667, 0.4476], ["C", 0.5, 0.5, 0.4476], ["C", 0.6667, 0.8333, 0.4476], ["C", 0.5, 1.0, 0.4476], ["C", 0.6667, 0.3333, 0.4476], ["C", 0.8333, 0.6667, 0.4476], ["C", 0.8333, 0.1667, 0.4476], ["Si", 1.0, 0.5, 0.4035], ["Si", 0.1667, 0.8333, 0.4035], ["Si", 0.0, 0.0, 0.4035], ["Si", 0.1667, 0.3333, 0.4035], ["Si", 0.3333, 0.6667, 0.4035], ["Si", 0.3333, 0.1667, 0.4035], ["Si", 0.5, 0.5, 0.4035], ["Si", 0.6667, 0.8333, 0.4035], ["Si", 0.5, 1.0, 0.4035], ["Si", 0.6667, 0.3333, 0.4035], ["Si", 0.8333, 0.6667, 0.4035], ["Si", 0.8333, 0.1667, 0.4035], ["C", 0.1667, 0.6667, 0.3888], ["C", 0.3333, 0.0, 0.3888], ["C", 0.1667, 0.1667, 0.3888], ["C", 0.3333, 0.5, 0.3888], ["C", 0.5, 0.8333, 0.3888], ["C", 0.5, 0.3333, 0.3888], ["C", 0.6667, 0.6667, 0.3888], ["C", 0.8333, 0.0, 0.3888], ["C", 0.6667, 0.1667, 0.3888], ["C", 0.8333, 0.5, 0.3888], ["C", 0.0, 0.8333, 0.3888], ["C", 0.0, 0.3333, 0.3888], ["H", 0.1667, 0.6667, 0.3639], ["H", 0.3333, 0.0, 0.3639], ["H", 0.1667, 0.1667, 0.3639], ["H", 0.3333, 0.5, 0.3639], ["H", 0.5, 0.8333, 0.3639], ["H", 0.5, 0.3333, 0.3639], ["H", 0.6667, 0.6667, 0.3639], ["H", 0.8333, 0.0, 0.3639], ["H", 0.6667, 0.1667, 0.3639], ["H", 0.8333, 0.5, 0.3639], ["H", 0.0, 0.8333, 0.3639], ["H", 0.0, 0.3333, 0.3639], ["Si", 0.9999, 0.5035, 0.0004], ["Si", 0.1642, 0.8358, 0.9993], ["Si", 0.9996, 0.0042, 0.9992], ["Si", 0.1633, 0.3354, 0.0008], ["Si", 0.3336, 0.6682, 0.0], ["Si", 0.3312, 0.1659, 0.0002], ["Si", 0.5016, 0.5028, 0.0003], ["Si", 0.6639, 0.8328, 0.0006], ["Si", 0.5013, 0.0005, 0.0004], ["Si", 0.6656, 0.337, 0.9997], ["Si", 0.8332, 0.6674, 0.0008], ["Si", 0.8313, 0.1671, 0.9998], ["C", 0.1672, 0.6703, 0.0141], ["C", 0.3328, 0.9998, 0.0141], ["C", 0.1658, 0.1691, 0.0145], ["C", 0.3331, 0.5009, 0.0143], ["C", 0.4986, 0.8332, 0.0153], ["C", 0.4977, 0.3337, 0.0142], ["C", 0.6676, 0.6684, 0.0151], ["C", 0.8321, 0.0007, 0.014], ["C", 0.6667, 0.1701, 0.0141], ["C", 0.8333, 0.5011, 0.0149], ["C", 0.9991, 0.8366, 0.0142], ["C", 0.9967, 0.3347, 0.0148], ["Si", 0.167, 0.6677, 0.0584], ["Si", 0.3331, 0.9994, 0.0583], ["Si", 0.1665, 0.1671, 0.0585], ["Si", 0.3334, 0.4999, 0.0585], ["Si", 0.4994, 0.8329, 0.0588], ["Si", 0.4993, 0.3332, 0.0584], ["Si", 0.667, 0.6671, 0.0588], ["Si", 0.8332, 0.9998, 0.0584], ["Si", 0.667, 0.1676, 0.0583], ["Si", 0.8333, 0.4998, 0.0587], ["Si", 0.9997, 0.8341, 0.0584], ["Si", 0.9988, 0.3334, 0.0586], ["C", 0.1667, 0.5, 0.0731], ["C", 0.3333, 0.8333, 0.0731], ["C", 0.1667, 1.0, 0.0731], ["C", 0.3333, 0.3333, 0.0731], ["C", 0.5, 0.6667, 0.0731], ["C", 0.5, 0.1667, 0.0731], ["C", 0.6667, 0.5, 0.0731], ["C", 0.8333, 0.8333, 0.0731], ["C", 0.6667, 1.0, 0.0731], ["C", 0.8333, 0.3333, 0.0731], ["C", 0.0, 0.6667, 0.0731], ["C", 0.0, 0.1667, 0.0731], ["Si", 0.1667, 0.5, 0.1172], ["Si", 0.3333, 0.8333, 0.1172], ["Si", 0.1667, 1.0, 0.1172], ["Si", 0.3333, 0.3333, 0.1172], ["Si", 0.5, 0.6667, 0.1172], ["Si", 0.5, 0.1667, 0.1172], ["Si", 0.6667, 0.5, 0.1172], ["Si", 0.8333, 0.8333, 0.1172], ["Si", 0.6667, 1.0, 0.1172], ["Si", 0.8333, 0.3333, 0.1172], ["Si", 0.0, 0.6667, 0.1172], ["Si", 0.0, 0.1667, 0.1172], ["C", 0.1667, 0.6667, 0.1319], ["C", 0.3333, 0.0, 0.1319], ["C", 0.1667, 0.1667, 0.1319], ["C", 0.3333, 0.5, 0.1319], ["C", 0.5, 0.8333, 0.1319], ["C", 0.5, 0.3333, 0.1319], ["C", 0.6667, 0.6667, 0.1319], ["C", 0.8333, 0.0, 0.1319], ["C", 0.6667, 0.1667, 0.1319], ["C", 0.8333, 0.5, 0.1319], ["C", 0.0, 0.8333, 0.1319], ["C", 0.0, 0.3333, 0.1319], ["Si", 0.1667, 0.6667, 0.1758], ["Si", 0.3333, 0.0, 0.1758], ["Si", 0.1667, 0.1667, 0.1758], ["Si", 0.3333, 0.5, 0.1758], ["Si", 0.5, 0.8333, 0.1758], ["Si", 0.5, 0.3333, 0.1758], ["Si", 0.6667, 0.6667, 0.1758], ["Si", 0.8333, 0.0, 0.1758], ["Si", 0.6667, 0.1667, 0.1758], ["Si", 0.8333, 0.5, 0.1758], ["Si", 0.0, 0.8333, 0.1758], ["Si", 0.0, 0.3333, 0.1758], ["C", 1.0, 0.5, 0.1904], ["C", 0.1667, 0.8333, 0.1904], ["C", 0.0, 0.0, 0.1904], ["C", 0.1667, 0.3333, 0.1904], ["C", 0.3333, 0.6667, 0.1904], ["C", 0.3333, 0.1667, 0.1904], ["C", 0.5, 0.5, 0.1904], ["C", 0.6667, 0.8333, 0.1904], ["C", 0.5, 1.0, 0.1904], ["C", 0.6667, 0.3333, 0.1904], ["C", 0.8333, 0.6667, 0.1904], ["C", 0.8333, 0.1667, 0.1904], ["Si", 1.0, 0.5, 0.2344], ["Si", 0.1667, 0.8333, 0.2344], ["Si", 0.0, 0.0, 0.2344], ["Si", 0.1667, 0.3333, 0.2344], ["Si", 0.3333, 0.6667, 0.2344], ["Si", 0.3333, 0.1667, 0.2344], ["Si", 0.5, 0.5, 0.2344], ["Si", 0.6667, 0.8333, 0.2344], ["Si", 0.5, 1.0, 0.2344], ["Si", 0.6667, 0.3333, 0.2344], ["Si", 0.8333, 0.6667, 0.2344], ["Si", 0.8333, 0.1667, 0.2344], ["C", 0.1667, 0.6667, 0.2491], ["C", 0.3333, 0.0, 0.2491], ["C", 0.1667, 0.1667, 0.2491], ["C", 0.3333, 0.5, 0.2491], ["C", 0.5, 0.8333, 0.2491], ["C", 0.5, 0.3333, 0.2491], ["C", 0.6667, 0.6667, 0.2491], ["C", 0.8333, 0.0, 0.2491], ["C", 0.6667, 0.1667, 0.2491], ["C", 0.8333, 0.5, 0.2491], ["C", 0.0, 0.8333, 0.2491], ["C", 0.0, 0.3333, 0.2491], ["H", 0.1667, 0.6667, 0.274], ["H", 0.3333, 0.0, 0.274], ["H", 0.1667, 0.1667, 0.274], ["H", 0.3333, 0.5, 0.274], ["H", 0.5, 0.8333, 0.274], ["H", 0.5, 0.3333, 0.274], ["H", 0.6667, 0.6667, 0.274], ["H", 0.8333, 0.0, 0.274], ["H", 0.6667, 0.1667, 0.274], ["H", 0.8333, 0.5, 0.274], ["H", 0.0, 0.8333, 0.274], ["H", 0.0, 0.3333, 0.274], ["O", 0.5036, 0.6171, 0.7326], ["Ti", 0.1313, 0.9391, 0.8686], ["Ti", 0.0947, 0.6004, 0.8646], ["O", 0.6629, 0.356, 0.9619], ["O", 0.6939, 0.8285, 0.8616], ["O", 0.6774, 0.8181, 0.6769], ["O", 0.1981, 0.8608, 0.7823], ["O", 0.8014, 0.6762, 0.8477], ["Ti", 0.8084, 0.818, 0.8175], ["Ti", 0.3255, 0.3444, 0.8989], ["O", 0.2993, 0.3337, 0.7287], ["O", 0.2236, 0.0647, 0.8383], ["O", 0.6855, 0.3312, 0.6748], ["O", 0.4335, 0.8023, 0.7675], ["Ti", 0.8421, 0.0586, 0.8583], ["Ti", 0.9757, 0.6656, 0.9324], ["O", 0.5392, 0.846, 0.9108], ["Ti", 0.6838, 0.1366, 0.7084], ["O", 0.1513, 0.4986, 0.8369], ["O", 0.7893, 0.3151, 0.7264], ["O", 0.034, 0.1711, 0.7314], ["Ti", 0.5698, 0.2416, 0.802], ["O", 0.1066, 0.7704, 0.8539], ["O", 0.6617, 0.0509, 0.8587], ["Ti", 0.1847, 0.0335, 0.7969], ["O", 0.1798, 0.1921, 0.7846], ["O", 0.6488, 0.8268, 0.9625], ["O", 0.3195, 0.4929, 0.7897], ["O", 0.7296, 0.0543, 0.7419], ["O", 0.8171, 0.5497, 0.9097], ["Ti", 0.8054, 0.7579, 0.8827], ["O", 0.1134, 0.6238, 0.9097], ["Ti", 0.1698, 0.6508, 0.7043], ["O", 0.9227, 0.4783, 0.8516], ["O", 0.9742, 0.2644, 0.7829], ["O", 0.7892, 0.7613, 0.7356], ["O", 0.9806, 0.9026, 0.8008], ["Ti", 0.3348, 0.5339, 0.8349], ["O", 0.0179, 0.0205, 0.6758], ["O", 0.5963, 0.4073, 0.7846], ["O", 0.8298, 0.1551, 0.9611], ["O", 0.9538, 0.9506, 0.8633], ["Ti", 0.3416, 0.4899, 0.7049], ["Ti", 0.5035, 0.8222, 0.8589], ["O", 0.3341, 0.6574, 0.9616], ["Ti", 0.1508, 0.1485, 0.7039], ["O", 0.1945, 0.3295, 0.6759], ["Ti", 0.5279, 0.1011, 0.871], ["Ti", 0.4704, 0.6632, 0.7744], ["O", 0.2719, 0.8174, 0.7276], ["O", 0.5186, 1.0, 0.963], ["O", 0.476, 0.7223, 0.8212], ["O", 0.8055, 0.1489, 0.6768], ["Ti", 0.7701, 0.1115, 0.7817], ["O", 0.4972, 0.5162, 0.6763], ["Ti", 0.324, 0.9938, 0.7017], ["Ti", 0.8181, 0.4695, 0.703], ["O", 0.1416, 0.3387, 0.963], ["Ti", 0.1603, 0.5022, 0.9351], ["O", 0.6586, 0.6969, 0.7892], ["Ti", 0.6503, 0.0273, 0.9325], ["Ti", 0.7105, 0.5798, 0.7637], ["O", 0.398, 0.9198, 0.8597], ["Ti", 0.9911, 0.1761, 0.932], ["O", 0.1901, 0.8269, 0.6751], ["O", 0.2029, 0.5203, 0.7272], ["O", 0.3152, 0.1453, 0.9622], ["O", 0.2053, 0.0315, 0.7258], ["O", 0.9962, 0.6129, 0.7273], ["O", 0.0622, 0.5405, 0.7877], ["O", 0.815, 0.6432, 0.6759], ["O", 0.3117, 0.6398, 0.676], ["O", 0.0438, 0.3471, 0.9113], ["O", 0.3206, 0.1444, 0.6755], ["Ti", 0.1462, 0.3048, 0.7598], ["O", 0.3833, 0.115, 0.7855], ["O", 0.0149, 0.5212, 0.9619], ["O", 0.486, 0.0744, 0.7303], ["O", 0.8376, 0.0618, 0.9068], ["O", 0.6835, 0.4999, 0.7238], ["O", 0.7905, 0.9903, 0.8119], ["O", 0.3351, 0.5045, 0.9183], ["O", 0.6118, 0.143, 0.9107], ["Ti", 0.9603, 0.3832, 0.8158], ["O", 0.5404, 0.2358, 0.8437], ["O", 0.5212, 0.5205, 0.9623], ["O", 0.9972, 0.8295, 0.9098], ["O", 0.9513, 0.2328, 0.8452], ["O", 0.5031, 0.0175, 0.6764], ["O", 0.5723, 0.0585, 0.79], ["O", 0.4929, 0.354, 0.9098], ["O", 0.3526, 0.6522, 0.8712], ["O", 0.1465, 0.8409, 0.9606], ["O", 0.3429, 0.3929, 0.8587], ["Ti", 0.5143, 0.689, 0.934], ["O", 0.8354, 0.6553, 0.9626], ["Ti", 0.6852, 0.6827, 0.7032], ["Ti", 0.1773, 0.0149, 0.9363], ["Ti", 0.3984, 0.9557, 0.7652], ["O", 0.1536, 0.1705, 0.9128], ["O", 0.2716, 0.0188, 0.9008], ["O", 0.8771, 0.6353, 0.7831], ["O", 0.7708, 0.2872, 0.8018], ["Ti", 0.6456, 0.4782, 0.9342], ["Ti", 0.0515, 0.678, 0.7682], ["O", 0.9998, 0.5159, 0.6758], ["O", 0.6443, 0.6552, 0.9121], ["O", 0.0117, 0.0224, 0.9606]]}, "definitions": "The barrier for holes is the channel's valence edge less the insulator's, and that for electrons is the insulator's conduction edge less the channel's. By our own rule, the glass's valence edge passes over one filled level for every 20 anions, which in oxides usually puts it 0.2 to 0.7 eV under the highest, and with nitrogen can put it further. Its conduction edge passes over up to as many empty levels that are spread over fewer than ten atoms.", "notes_on_the_results": {"known_limit": "Against 12 measured cases on GaN and SiC, ten of this method's conduction edges were within about 0.8 eV, as often high as low. MgO's was about 3 eV too low, and that of an oxide of Al and Ti 1.5 eV too high. So a change in the barrier for electrons between insulators was no better than predicting none. "}, "run_times": ["r²SCAN and HSE06 on the channel's crystal (8 atoms): 8 s on 16 vCPUs (Intel Xeon).", "melt, quench and vibrations of the glass with PET-MAD, 6 runs (105 atoms): 1,273 to 3,228 s each on 4 vCPUs (AMD EPYC, Intel Xeon).", "r²SCAN relaxation of the glass in the DFT code, 6 runs (105 atoms): 143 to 1,404 s each on 16 vCPUs (AMD EPYC, Intel Xeon).", "levels of the glass in the DFT code, once with HSE06 and twice with dielectric-dependent PBE0, 6 runs (105 atoms): 282 to 732 s each on 16 vCPUs (AMD EPYC).", "melt and quench of the insulator on the channel with PET-MAD, 10 runs (276 atoms): 699 to 2,722 s each on 16 vCPUs (AMD EPYC, Intel Xeon).", "r²SCAN relaxation of the stack in the DFT code, 10 runs (372 atoms): 175 to 403 s each on 16 vCPUs (AMD EPYC, Intel Xeon)."]}